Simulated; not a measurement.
{"formula": "Y4Fe7Ge6", "space_group": "Im-3m", "property": "orbital make-up of the electronic states", "method": {"name": "r²SCAN, with Löwdin's projections of the states", "program": "our DFT code", "known_error": "In our tests on 61 crystals, our DFT code and VASP agreed within 0.05 eV on a centre and 1 point on a share nine times in ten, but another choice of orbitals often changes a share by 10 to 60% of itself, and typically moves a centre by 0.1 eV, or by 0.3 for an early metal's d and 0.7 for a metal's p."}, "notes": ["Our DFT code projects the states on free atoms' orbitals, made orthogonal by Löwdin's method, and our own script averages over energy, so counts and shares are approximate.", "A shell's centre is the mean energy of the middle 80% of its filled states, over all its element's atoms, and its marks are the means around their 10% and 90% points. Its count includes its share of the bonds, so a formally empty shell has one too.", "Energies are from the Fermi level, and states are counted down to −12 eV, or −17 for Y 4d, Ge 4s and Ge 4p. A shell may have gaps between its marks, so its centre is a mean and needn't be a level. Weight in a distant band can pull a mark far out, and the centre too.", "Densities of states are of both spins, and are converged to about 5%, except beside narrow peaks and in dips. Those at the Fermi level are averaged over about 0.1 eV, so beside a steep edge they take in its tail.", "The rest of the states lies in shells that aren't named, such as most elements' outer s, or in no orbital, as between the atoms. Most metals' empty p shells aren't projected on, so their neighbours' counts and shares take in part of that weight.", "The d shell of Y is wide enough to take in part of the neighbours' states, so its weight in the filled states and at the Fermi level can be too high.", "The remaining notes are on the crystal's structure and ground state.", "r²SCAN puts the magnetic metals Cr, Fe and Co too low in energy beside many of their compounds, so one that has been made can seem unstable, most of all where that element is among its competing phases.", "r²SCAN can give a metal moments that are too large, or that the real one lacks, and can choose the wrong order."], "values": {"filled_shells": {"Y 4d": {"electrons_per_atom": 2.3, "centre_eV": -2.38, "lower_mark_eV": -7.1, "upper_mark_eV": -0.5}, "Fe 3d": {"electrons_per_atom": 6.7, "centre_eV": -2.2, "lower_mark_eV": -4.0, "upper_mark_eV": -0.6}, "Ge 4s": {"electrons_per_atom": 1.4, "centre_eV": -8.84, "lower_mark_eV": -10.5, "upper_mark_eV": -4.8}, "Ge 4p": {"electrons_per_atom": 3.2, "centre_eV": -2.97, "lower_mark_eV": -5.4, "upper_mark_eV": -1.0}}, "states_at_the_fermi_level_per_eV_per_atom": 0.57, "mean_states_per_eV_per_atom_in_ranges_from_the_fermi_level": {"−1.5 to 0 eV": 0.9, "−0.3 to 0 eV": 0.56, "0 to 0.3 eV": 0.56, "0 to 1.5 eV": 0.53}, "shares_at_the_fermi_level_percent": {"Fe 3d": 50, "Y 4d": 23, "Ge 4p": 17, "Ge 4s": 1, "the rest": 9}, "states_at_the_fermi_level_per_eV_per_atom_of_its_element": {"Y 4d": 0.54, "Fe 3d": 0.69, "Ge 4s": 0.015, "Ge 4p": 0.28}}, "structure": {"cell": {"a": 8.338}, "sites": [["Y", "8c", 0.25, 0.25, 0.25], ["Fe", "2a", 0, 0, 0], ["Fe", "12d", 0.25, 0, 0.5], ["Ge", "12e", 0.3281, 0, 0]], "relaxed_in": "r²SCAN", "starting_structure": "a guess, made by putting other elements into a known structure and scaling its cell"}, "ground_state": {"method": "r²SCAN", "program": "our DFT code", "energy_above_hull_meV_per_atom": 205, "magnetic_order": "antiferromagnetic"}, "notes_on_the_results": {"notes": ["Within 1.5 eV of the Fermi level the density of states, per eV and atom and averaged over about 0.1 eV, is highest (1.58) at −0.75 eV. It stays above half of that from −1.23 to −0.43 eV. Within 1.5 eV of the Fermi level it is lowest (0.21) at +1.05 eV."]}, "run_times": {"this_property": ["Our DFT code, r²SCAN single point with density of states (34 atoms, 5×5×5 k-mesh, 8×8×8 k-mesh for the density of states, spin-polarised): 1.9 min on 16 vCPUs (Intel Xeon)."]}}